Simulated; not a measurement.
{"formula": "PdSb2S4", "space_group": "P2_1/c", "property": "band gap", "method": {"name": "HSE06, without phonons or spin–orbit coupling, but for the values that name the coupling", "program": "dft", "known_error": "In our tests on nine compounds of Pd, Pt or Ir without moments, none an oxide, fluoride or chloride, HSE06 missed the measured gap by 0.3 eV on average, either way."}, "notes": ["HSE06's band edges were sought on its k-mesh, at points where the ground state's bands lie at or near their edges, and where its own levels pointed to a narrower gap. So a place that symmetry doesn't fix is usually taken from those bands, and is only rough.", "The change that spin–orbit coupling makes to the gap is from HSE06 made self-consistent with it.", "Coordinates of k are in the reciprocal axes of the conventional cell."], "values": {"band_gap_eV": 1.41, "gap_type": "indirect", "valence_top_at": "zone-boundary point k = (0.5, 0, 0)", "conduction_bottom_at": "near k = (0.36, 0.17, 0.33)", "least_direct_gap_eV": 1.64, "least_direct_gap_at": "near k = (0.35, 0.02, 0.29)", "band_gap_with_spin_orbit_eV": 1.4, "least_direct_gap_with_spin_orbit_eV": 1.63}, "structure": {"cell": {"a": 4.37, "b": 11.988, "c": 6.247, "beta": 97.14}, "sites": [["Pd", "2a", 0, 0, 0], ["Sb", "4e", 0.1462, 0.1499, 0.518], ["S", "4e", 0.1664, 0.6662, 0.6746], ["S", "4e", 0.2692, 0.5474, 0.2133]], "relaxed_in": "r²SCAN+rVV10", "starting_structure": "a guess, made by putting other elements into another crystal's structure, and relaxing or resizing it with learned potentials"}, "ground_state": {"method": "r²SCAN+rVV10", "program": "dft", "energy_above_hull_meV_per_atom": 0, "band_gap_eV": 0.79, "band_gap_with_spin_orbit_eV": 0.79, "magnetic_order": "none"}, "notes_on_the_results": {"notes": ["The remaining notes are on the crystal's structure and ground state.", "The crystal's relaxation began in space group P-1 with 14 atoms in the primitive cell, and ended within 0.03 Å of the higher symmetry of space group P2_1/c."]}, "run_times": {"this_property": ["HSE06 single point with band energies (14 atoms, 48 k-points, bands at 2 k-points): 28 s on 32 vCPUs (AMD EPYC).", "HSE06 single point with band energies (14 atoms, 16 k-points, bands at 2 k-points): 21 s on 16 vCPUs (AMD EPYC).", "HSE06+SOC single point with band energies (14 atoms, 16 k-points, bands at 2 k-points): 94 s on 32 vCPUs (AMD EPYC).", "Together these used 71 vCPU-minutes."]}}